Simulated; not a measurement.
{"film": "amorphous Ga–Zn oxide (Ga:Zn = 1:1)", "defect": "an oxygen vacancy", "method": "Plane-wave PAW DFT in VASP 6.6.1, with the potentials In_d, Ga_d_GW, Zn, O and H, at 450 eV, in a periodic amorphous cell of about 72 metal atoms, made self-consistent at the one k-point (¼, ¼, ¼). Each run begins with a rough one in PBEsol, which in a charged cell gives a BRMIX warning, as it starts from neutral atoms. Every run is a single point at a structure that r²SCAN relaxed in our DFT code, in a cell that a learned potential had quenched. A defect's structure is a minimum from a search about one site. It needn't be the lowest there, nor its charge the stable one. The cell has one defect for about 100 O, and a uniform background cancels any charge. Its O are matched to the perfect film's by the least movement, which also names any vacant site, and a distance from the defect is from the nearest of that site and its H. r²SCAN and LAK are meta-GGAs, and HSE06 is a screened hybrid. A quadrupole coupling, as NMR sees it, is C_Q = eQV_zz/h, where V_zz is the largest principal value in size of the electric field gradient at the nucleus, with the atoms at rest and no spin. η is that tensor's asymmetry, from 0 to 1, and near 1 the sign of C_Q means little. Q is 2.85783 for ²H, −25.58 for ¹⁷O, 772 for ¹¹⁵In, 107 for ⁷¹Ga and 122 for ⁶⁷Zn, in mb (Pyykkö, Mol. Phys. 116, 1328, 2018), the last good to 8%. The cores are frozen, so their polarisation is left out. The atoms described are any H, any hydroxyl's O, the nearest metal to any H on metal and, where electrons are trapped, the nearby metal or pair of metals whose spheres gain most s electrons in r²SCAN. Beside an H, those must also match the metals that hold the electrons in our DFT code. If that leaves no O or no metal, the most changed one is added, which is that within 4 Å whose 1s level the defect moves most, up or down. In, Ga and Zn count as bonded to O within 2.65, 2.35 and 2.5 Å, and to H within 2.45, 2.2 and 2.25, and H to O within 1.3.", "film's_making": "The film is modelled by 8 cubic, periodic and stoichiometric cells of 162 atoms, with no surface and no hydrogen of their own. A learned potential cooled each from a melt, at 10 K/ps from 1,900 to 700 K, at no pressure. r²SCAN relaxed the cells to zero pressure, though a cube keeps a shear stress of about 1 GPa, and aged them: it put a vacancy (neutral, and +2) or a proton at each O, or a hydride beside each metal atom, relaxed, undid that and relaxed again, and kept any form that was over 0.04 eV lower with no O–O or metal–metal bond. A wider search can still find lower ones. A sputtered or ALD film isn't made so, and its structure may differ.", "known_errors": "Against PySCF's r²SCAN with all electrons in 11 small molecules, the gradients at In, Ga and Zn were on average 10 to 12% too small with the usual potentials, and 2 to 4% with semicore ones, which free the next s and p shells. With either they were about 4% too small at O, and 3% too large at H. In four cells of amorphous InGaZnO₄, semicore potentials raised In's by 10%, Ga's by 9% and Zn's by 4%. No value here is corrected for that. In five defects' cells with the usual potentials, a cutoff of 600 eV or four k-points moved an element's in r²SCAN by under 1% on average. No larger cell was tried, and no second code has repeated a film.", "lab_check": "Against seven measured couplings of Zn, Ga and O in crystalline oxides and hydroxides, r²SCAN's median miss was 20%, which misses our bar of 15%, LAK's 20% and HSE06's 18%. r²SCAN's were 20 to 26% too small at three Ga, 43% at the one Zn, and up to 17% too large at three O. With semicore potentials, which we tried afterwards, its median miss was 18%. We found none at In or H, or in a film.", "series": "Quadrupole couplings: oxygen vacancies in amorphous Ga–Zn oxide (Ga:Zn = 1:1)", "cell": {"name": "cell 7, site 87, from a later search", "atoms_with_no_defect": "Ga36 Zn36 O90", "side_Å": 12.69, "film's_density_g/cm³": 5.17}, "charge": "+2", "metals_about_the_vacant_site_in_the_perfect_film": "Ga2Zn", "atoms_within_4_Å_of_the_defect_or_described_below,_by_their_numbers_in_this_cell,_xyz_in_Å": "the vacant site: 0.00 0.00 0.00; Ga 17: 1.48 0.22 -0.98; O 142: 1.45 -1.35 -0.04; O 104: -0.14 0.76 -1.96; O 99: 1.86 1.44 0.31; Zn 51: 0.31 2.11 1.32; Ga 27: 0.06 -2.55 -0.09; O 158: -1.38 -1.85 -1.16; Ga 4: -1.66 -0.24 -2.10; O 87: -0.27 3.10 -0.25; O 115: -1.09 1.63 2.53; O 117: -3.02 0.26 -1.06; Ga 22: -0.29 2.69 -1.98; O 119: 2.51 0.41 -2.46; Zn 50: -3.28 -1.44 -0.23; O 80: -0.29 -3.33 1.49; Zn 53: 3.11 -1.56 1.21; Ga 32: -0.44 0.45 3.83; O 137: -0.39 -1.34 3.73", "about_this_form": ["A wider search in r²SCAN has since found a lower form at this site and charge.", "The film doesn't go back once this defect is undone, so its changes include a lasting rearrangement."], "nuclei": [{"nucleus": "¹⁷O of atom 104", "is": "the most changed O within 4 Å", "neighbours_(and_how_many_O_each_metal_has)": "Ga at 1.83 Å (4 O), Ga at 1.93 Å (4 O), Ga at 1.97 Å (4 O)", "from_the_defect_Å": 2.11, "in_the_perfect_film": "Ga at 1.83 Å (4 O), Ga at 1.88 Å (4 O), Ga at 2.11 Å (5 O)", "moved_from_there_Å": 0.82, "in_the_perfect_film_in_r²SCAN": {"C_Q_MHz": 5.23, "η": 0.38}, "C_Q_MHz": {"r²SCAN": 5.7, "LAK": 5.35, "HSE06": 5.87}, "η": {"r²SCAN": 0.2, "LAK": 0.19, "HSE06": 0.21}}, {"nucleus": "⁷¹Ga of atom 4", "is": "the most changed metal within 4 Å", "neighbours": "O at 1.79, 1.83, 1.89 and 1.99 Å; nearest metal Zn at 2.76 Å", "from_the_defect_Å": 2.69, "in_the_perfect_film": "O at 1.81, 1.83, 1.83 and 1.90 Å; nearest metal Zn at 2.74 Å", "moved_from_there_Å": 0.86, "in_the_perfect_film_in_r²SCAN": {"C_Q_MHz": 22.0, "η": 0.33}, "C_Q_MHz": {"r²SCAN": -17.3, "LAK": -17.2, "HSE06": -18.0}, "η": {"r²SCAN": 0.43, "LAK": 0.45, "HSE06": 0.46}}], "other_atoms_within_4_Å": {"columns": "the atom (and its neighbours), its distance from the defect in Å, C_Q in MHz in the perfect film in r²SCAN, the same here in r²SCAN, LAK and HSE06, and η here in r²SCAN", "rows": ["Ga 17 (4 O) 1.79 24.5 24.0 24.0 24.9 0.43", "O 142 (Ga2Zn) 1.98 4.64 5.74 5.27 5.97 0.32", "O 99 (Ga2Zn) 2.37 -4.37 5.04 4.76 5.20 0.80", "Zn 51 (4 O) 2.51 -18.5 -23.4 -23.4 -24.4 0.80", "Ga 27 (4 O) 2.55 17.3 20.8 20.7 21.5 0.37", "O 158 (Ga2Zn2) 2.59 2.62 -4.14 -3.94 -4.31 0.48", "O 87 (GaZn2) 3.12 4.16 -4.02 -3.76 -4.19 0.94", "O 115 (Ga2Zn) 3.21 4.93 4.65 4.41 4.74 0.39", "O 117 (GaZn2) 3.22 4.43 5.23 4.79 5.42 0.75", "Ga 22 (4 O) 3.35 12.6 -18.4 -18.4 -19.3 0.96", "O 119 (Ga3) 3.54 5.74 5.15 4.77 5.32 0.43", "Zn 50 (4 O) 3.59 -31.3 31.8 32.0 32.4 0.81", "O 80 (GaZn2) 3.66 4.77 5.00 4.64 5.20 0.72", "Zn 53 (4 O) 3.68 16.0 -14.3 -14.5 -14.9 0.64", "Ga 32 (4 O) 3.89 -18.7 -19.3 -19.3 -20.3 0.53", "O 137 (GaZn2) 3.98 -4.25 -4.52 -4.21 -4.72 0.88"]}, "run_times": ["r²SCAN ground state, with core levels and field gradients, in VASP, 2 runs (161 to 162 atoms): 531 to 645 s each on 16 vCPUs (AMD EPYC, Intel Xeon).", "LAK ground state, with core levels and field gradients, in VASP (161 atoms): 815 s on 16 vCPUs (AMD EPYC).", "HSE06 ground state, with core levels and field gradients, in VASP (161 atoms): 3,239 s on 16 vCPUs (AMD EPYC)."]}